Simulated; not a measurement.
{"material": "amorphous SiO₂/largely crystalline HfO₂ with an oxide layer of 75% Sn and 25% Tc", "family": "dipole layers between amorphous silica and largely crystalline hafnia", "design": {"dopant": "Tc", "codopant": "Sn", "share": 75}, "added_cations_1e14_per_cm2": {"Sn": 5.44, "Tc": 1.81}, "method": "Learned potentials made this structure. NEP89 quenched the two films, and PET-MAD relaxed them, and then, with every mass set to 25 u, melted the middle of the stack at 5000 K, held it at 3200 K for 4.5 ps, cooled it to 1400 K in 9 ps and then to 100 K, and relaxed it. r²SCAN at 500 eV (PAW, Γ point, dipole correction) then relaxed it for up to 12 steps, towards 0.12 eV/Å. Atoms tagged 0 stayed where the potentials put them, and those tagged 2 moved as one body. The undoped stacks' and crystalline oxides' values were calculated beforehand in the DFT code, with the same PAW files. A threshold shift is the vacuum step of a blank, which is the same stack with a layer of HfO₂, less this stack's. In trials with Tc alone, no chain of bonds joined the silica to the hafnia in 8 of 11 cells. The shift of such a cell is that of two separate faces with the oxide between them, and not of a bonded gate stack.", "check_against_measurements": "This method missed its check: for six elements, differences between mean shifts were 0.32 V off, where 0.25 was allowed and predicting no change gives 0.44. That supports a large change's direction, and not its size. The other quantities are unchecked. No measured shift was compared for Sn. No measured shift was compared for Tc.", "limits": "There is no silicon channel, gate metal or fixed charge, and the layer was put at the interface by hand. The potentials have no explicit long-range electrostatics. PET-MAD's energies favour large dipoles more than r²SCAN's do, so it probably exaggerates differences between layers. The slab's free faces can set its gap. The melt's height is fixed by an assumed volume for each oxide, which the added thickness mostly repeats.", "note": "This is one small glass. Its step scatters from glass to glass by 0.6 to 1.2 V, depending on the layer, so only the mean of many is a prediction. A state's shares are as the DFT code divides it among the atoms, and another division would give other shares.", "zero_of_the_shifts": "The blank only adds HfO₂ to HfO₂, which should shift nothing, yet its vacuum step lies 0.26 ± 0.05 V from that of the stack with no layer, for an unknown cause. So the zero of these shifts is unsure by about that much, and those from the blank were mostly more negative than the measured ones.", "threshold_shift_of_all_cells_V": {"mean": 0.016, "standard_error": 0.079, "cells": 110, "mean_from_the_stack_with_no_layer": 0.303}, "r2SCAN": {"vacuum_step_hafnia_less_silica_eV": -1.904, "slab_gap_eV": 0.668, "highest_filled_state_shares": {"Si": 0.0, "O": 0.31, "Hf": 0.04, "Sn": 0.0, "Tc": 0.65}, "lowest_empty_state_shares": {"Si": 0.0, "O": 0.51, "Hf": 0.01, "Sn": 0.02, "Tc": 0.46}, "threshold_shift_V": 0.656, "largest_force_left_eV_per_angstrom": 0.087, "dopants": {"Sn": {"effective_coordination_number": 4.84, "oxygen_bond_angstrom": 2.023, "share_of_its_oxygens_on_Si": 0.36, "share_of_its_oxygens_on_Hf": 0.48}, "Tc": {"effective_coordination_number": 3.76, "oxygen_bond_angstrom": 1.788, "share_of_its_oxygens_on_Si": 0.0, "share_of_its_oxygens_on_Hf": 0.56}}, "Si_O_Si_bridges": 42, "oxygens_on_one_Si": 12, "O_O_bonds": 1}, "structure_from_the_learned_potentials": {"cell_angstrom": [10.5, 10.5, 30.0], "elements": "Si O O O O O O Si O Si O O Si O Si Si O O O O O O O Si O Si Si Si O Si O O Si O Si O O O Si Si O O O O O O Si Si O O O O O O Si Si O O O O O Si Si O O O O Si O Si O Si Hf O O Hf O O Hf Hf Hf O O Hf O O Hf O O O O O O Hf Hf O O Hf O O O O O O O O Hf O O Hf O O Hf Hf O O Hf O O O O O O Hf O Hf O O O Hf O O O Hf Hf Hf Hf O O O O O Hf Hf O O Sn O O O O O O O Sn O O O O O O Sn O O Sn Tc Sn Sn O O Tc", "tags": "111010101010111010011001010101100011111010010110000111001101001101000001211112221112221121212212111211121112221221221211222121111212212121212222111111111111111111111111111", "positions_angstrom": [[8.682, 3.45, 11.61], [2.244, 10.225, 11.194], [4.151, 5.843, 12.588], [4.388, 4.452, 6.027], [9.501, 6.196, 10.391], [7.135, 4.186, 5.96], [2.222, 2.384, 11.765], [8.097, 5.47, 6.336], [8.007, 1.976, 11.669], [2.338, 1.19, 5.772], [6.328, 1.513, 9.716], [5.652, 2.505, 7.404], [5.611, 6.274, 8.974], [7.008, 6.496, 9.78], [10.016, 8.174, 16.099], [0.326, 8.301, 8.396], [0.451, 8.221, 11.551], [5.387, 7.601, 8.005], [7.51, 8.94, 6.938], [6.801, 10.08, 11.306], [2.156, 4.931, 10.947], [2.685, 3.723, 7.739], [7.8, 0.941, 7.529], [1.345, 3.508, 10.954], [9.202, 10.196, 5.383], [6.67, 1.171, 11.244], [0.176, 9.542, 5.714], [1.236, 6.518, 14.44], [9.549, 5.746, 5.635], [3.03, 1.146, 11.086], [10.322, 7.276, 14.784], [5.148, 8.707, 5.743], [6.307, 1.23, 8.176], [0.181, 9.492, 7.328], [1.842, 8.692, 10.849], [3.31, 7.469, 17.496], [9.543, 8.47, 9.376], [4.324, 5.982, 9.879], [8.291, 5.518, 9.515], [5.132, 10.328, 5.999], [10.033, 4.227, 15.993], [1.743, 5.409, 5.799], [5.978, 4.854, 8.241], [9.985, 1.837, 13.819], [0.517, 6.892, 7.606], [3.304, 1.624, 9.541], [3.374, 6.03, 11.195], [0.481, 6.482, 6.032], [0.49, 7.967, 5.246], [2.345, 2.781, 5.314], [3.814, 0.568, 5.454], [8.406, 8.146, 11.889], [1.672, 8.556, 9.246], [10.357, 3.504, 11.628], [2.765, 4.144, 6.169], [6.256, 7.944, 6.674], [8.113, 4.08, 10.24], [2.948, 7.616, 11.285], [8.501, 5.274, 7.911], [4.38, 0.718, 11.932], [6.557, 0.323, 5.336], [7.849, 10.387, 6.267], [7.249, 9.098, 12.53], [2.346, 7.592, 14.015], [1.267, 0.123, 5.142], [1.078, 2.888, 9.462], [5.297, 0.058, 7.625], [2.272, 2.344, 8.485], [1.971, 1.234, 7.355], [5.749, 4.013, 6.85], [7.004, 6.656, 6.056], [9.547, 7.766, 10.857], [9.973, 2.142, 24.423], [10.117, 1.179, 16.423], [7.083, 3.985, 21.179], [0.45, 5.564, 20.743], [7.159, 0.212, 21.134], [3.575, 3.89, 24.85], [2.132, 7.389, 23.328], [4.723, 5.639, 24.416], [5.849, 5.692, 20.652], [4.568, 7.256, 20.772], [1.783, 7.434, 21.217], [9.971, 5.641, 24.431], [5.973, 5.64, 22.831], [6.015, 0.388, 24.797], [0.345, 2.066, 20.765], [1.81, 3.846, 21.013], [8.823, 7.392, 24.858], [9.812, 7.35, 20.555], [8.826, 0.398, 24.858], [1.839, 0.384, 21.21], [8.824, 3.89, 24.853], [4.722, 9.136, 24.421], [0.386, 9.177, 20.775], [0.722, 9.134, 22.846], [7.005, 2.086, 19.543], [0.574, 0.256, 17.758], [1.818, 5.855, 19.229], [0.766, 3.892, 24.796], [7.094, 7.381, 21.17], [4.491, 5.334, 18.704], [9.758, 3.841, 21.062], [3.25, 9.138, 23.034], [9.88, 5.048, 18.95], [2.67, 0.168, 17.368], [0.536, 5.185, 17.298], [8.502, 2.142, 23.034], [0.766, 0.391, 24.796], [7.388, 7.391, 23.324], [5.396, 1.765, 12.15], [3.575, 7.389, 24.848], [9.974, 9.14, 24.433], [3.123, 3.952, 19.411], [8.501, 9.143, 23.047], [3.247, 5.639, 23.032], [8.296, 3.772, 19.55], [0.729, 2.14, 22.84], [5.594, 1.398, 17.22], [7.339, 5.738, 19.187], [0.721, 5.644, 22.844], [3.254, 2.138, 23.039], [6.016, 3.896, 24.796], [5.53, 2.209, 20.822], [3.575, 0.387, 24.852], [5.787, 9.113, 20.714], [1.44, 1.656, 19.06], [4.308, 9.22, 19.254], [7.398, 3.554, 17.499], [7.389, 0.392, 23.33], [2.405, 4.147, 17.442], [8.5, 5.642, 23.043], [6.015, 7.386, 24.792], [8.434, 7.448, 19.131], [7.386, 3.892, 23.324], [3.151, 0.372, 19.545], [4.722, 2.139, 24.428], [7.918, 0.497, 17.79], [5.976, 2.146, 22.846], [4.614, 0.411, 21.03], [0.765, 7.391, 24.806], [5.976, 9.135, 22.839], [2.137, 3.889, 23.323], [2.138, 0.388, 23.325], [7.83, 10.124, 13.626], [9.738, 9.565, 18.934], [8.925, 0.569, 14.924], [0.926, 5.176, 13.601], [9.724, 0.37, 21.016], [4.884, 6.367, 15.403], [9.432, 2.051, 19.204], [7.219, 9.026, 19.229], [7.322, 2.0, 15.168], [4.561, 4.059, 20.911], [2.963, 9.03, 16.264], [1.716, 9.188, 19.269], [8.435, 4.232, 13.014], [1.78, 6.072, 15.945], [5.058, 3.744, 15.998], [0.907, 9.037, 16.445], [4.061, 2.188, 19.283], [3.026, 7.564, 19.51], [8.89, 9.272, 15.919], [9.711, 7.13, 17.361], [4.42, 7.44, 13.79], [8.23, 0.441, 19.425], [10.064, 3.781, 14.057], [3.79, 5.552, 16.74], [4.27, 9.185, 14.882], [6.06, 8.128, 12.981], [6.337, 2.676, 16.451]]}, "structure_after_r2SCAN": {"cell_angstrom": [10.5, 10.5, 30.0], "elements": "Si O O O O O O Si O Si O O Si O Si Si O O O O O O O Si O Si Si Si O Si O O Si O Si O O O Si Si O O O O O O Si Si O O O O O O Si Si O O O O O Si Si O O O O Si O Si O Si Hf O O Hf O O Hf Hf Hf O O Hf O O Hf O O O O O O Hf Hf O O Hf O O O O O O O O Hf O O Hf O O Hf Hf O O Hf O O O O O O Hf O Hf O O O Hf O O O Hf Hf Hf Hf O O O O O Hf Hf O O Sn O O O O O O O Sn O O O O O O Sn O O Sn Tc Sn Sn O O Tc", "tags": "111010101010111010011001010101100011111010010110000111001101001101000001211112221112221121212212111211121112221221221211222121111212212121212222111111111111111111111111111", "positions_angstrom": [[8.696, 3.375, 11.639], [2.281, 10.171, 11.191], [4.213, 5.683, 12.535], [4.388, 4.452, 6.027], [9.531, 6.169, 10.365], [7.135, 4.186, 5.96], [2.226, 2.324, 11.77], [8.097, 5.47, 6.336], [8.027, 1.897, 11.661], [2.338, 1.19, 5.772], [6.341, 1.406, 9.734], [5.652, 2.505, 7.404], [5.611, 6.273, 8.972], [7.01, 6.471, 9.785], [10.098, 7.64, 16.178], [0.326, 8.301, 8.396], [0.442, 8.214, 11.56], [5.387, 7.601, 8.005], [7.51, 8.94, 6.938], [6.792, 10.006, 11.438], [2.154, 4.879, 10.954], [2.685, 3.723, 7.739], [7.8, 0.941, 7.529], [1.354, 3.453, 10.965], [9.202, 10.196, 5.383], [6.685, 1.089, 11.267], [0.176, 9.542, 5.714], [1.377, 6.027, 14.57], [9.549, 5.746, 5.635], [3.043, 1.104, 11.072], [10.429, 6.729, 14.884], [5.148, 8.707, 5.743], [6.307, 1.23, 8.176], [0.181, 9.492, 7.328], [1.853, 8.64, 10.863], [3.414, 6.949, 17.67], [9.545, 8.464, 9.382], [4.314, 5.988, 9.865], [8.295, 5.494, 9.524], [5.132, 10.328, 5.999], [10.111, 3.772, 16.049], [1.743, 5.409, 5.799], [5.978, 4.854, 8.241], [10.076, 1.46, 13.9], [0.517, 6.892, 7.606], [3.311, 1.617, 9.537], [3.381, 5.97, 11.191], [0.481, 6.482, 6.032], [0.49, 7.967, 5.246], [2.345, 2.781, 5.314], [3.814, 0.568, 5.454], [8.392, 8.042, 11.878], [1.674, 8.513, 9.261], [10.364, 3.376, 11.635], [2.765, 4.144, 6.169], [6.256, 7.944, 6.674], [8.117, 4.078, 10.307], [2.913, 7.535, 11.352], [8.501, 5.274, 7.911], [4.395, 0.695, 11.925], [6.557, 0.323, 5.336], [7.849, 10.387, 6.267], [7.238, 8.937, 12.59], [2.446, 7.154, 14.177], [1.267, 0.123, 5.142], [1.077, 2.863, 9.464], [5.297, 0.058, 7.625], [2.272, 2.344, 8.485], [1.971, 1.234, 7.355], [5.749, 4.013, 6.85], [7.004, 6.656, 6.056], [9.557, 7.735, 10.848], [9.98, 1.616, 24.595], [10.258, 0.655, 16.538], [7.116, 3.465, 21.358], [0.511, 5.045, 20.894], [7.193, -0.289, 21.316], [3.582, 3.365, 25.022], [2.14, 6.864, 23.5], [4.731, 5.113, 24.588], [5.93, 5.199, 20.818], [4.602, 6.713, 20.906], [1.811, 6.909, 21.392], [9.978, 5.115, 24.604], [5.98, 5.114, 23.003], [6.022, -0.137, 24.969], [0.372, 1.541, 20.928], [1.849, 3.309, 21.145], [8.83, 6.866, 25.03], [9.846, 6.802, 20.684], [8.834, -0.128, 25.03], [1.872, -0.139, 21.393], [8.831, 3.364, 25.025], [4.729, 8.611, 24.594], [0.385, 8.643, 20.946], [0.73, 8.609, 23.018], [7.025, 1.626, 19.666], [0.603, -0.356, 17.909], [1.928, 5.352, 19.405], [0.773, 3.367, 24.968], [7.108, 6.878, 21.386], [4.636, 4.771, 18.792], [9.789, 3.353, 21.25], [3.258, 8.612, 23.206], [10.032, 4.456, 19.075], [2.71, -0.38, 17.552], [0.616, 4.647, 17.396], [8.509, 1.616, 23.206], [0.774, -0.135, 24.968], [7.395, 6.866, 23.497], [5.417, 1.73, 12.149], [3.582, 6.863, 25.021], [9.981, 8.615, 24.606], [3.211, 3.476, 19.56], [8.508, 8.618, 23.219], [3.254, 5.114, 23.205], [8.352, 3.319, 19.735], [0.737, 1.614, 23.013], [5.708, 1.0, 17.349], [7.466, 5.249, 19.388], [0.728, 5.118, 23.017], [3.261, 1.612, 23.212], [6.023, 3.37, 24.969], [5.565, 1.695, 20.98], [3.583, -0.138, 25.025], [5.846, 8.606, 20.868], [1.411, 1.033, 19.219], [4.32, 8.707, 19.455], [7.505, 3.124, 17.655], [7.396, -0.134, 23.502], [2.498, 3.651, 17.579], [8.507, 5.117, 23.216], [6.022, 6.86, 24.964], [8.512, 7.013, 19.206], [7.393, 3.367, 23.497], [3.171, -0.136, 19.727], [4.729, 1.614, 24.601], [7.996, -0.148, 17.913], [5.983, 1.62, 23.018], [4.645, -0.089, 21.194], [0.772, 6.866, 24.978], [5.983, 8.61, 23.012], [2.144, 3.363, 23.496], [2.145, -0.138, 23.498], [7.851, 9.848, 13.766], [9.748, 8.961, 19.101], [9.074, 0.155, 15.024], [1.108, 4.691, 13.706], [9.769, -0.15, 21.172], [4.913, 5.894, 15.46], [9.446, 1.598, 19.383], [7.145, 8.415, 19.325], [7.485, 1.61, 15.326], [4.612, 3.57, 21.06], [3.048, 8.507, 16.448], [1.732, 8.651, 19.444], [8.51, 4.022, 13.126], [1.895, 5.569, 16.078], [5.194, 3.339, 16.082], [0.995, 8.45, 16.614], [4.071, 1.677, 19.457], [3.058, 7.07, 19.683], [9.039, 8.792, 15.932], [9.746, 6.611, 17.442], [4.52, 7.092, 13.91], [8.259, 0.034, 19.53], [10.134, 3.4, 14.094], [3.894, 5.067, 16.872], [4.369, 8.751, 15.098], [6.051, 7.952, 13.024], [6.458, 2.27, 16.578]]}, "run_times": ["melt and quench of 2 cells with the learned potential PET-MAD, 64 runs (171 atoms): 4,347 to 7,940 s each on 4 vCPUs (AMD EPYC).", "r²SCAN relaxation, 126 runs (171 atoms): 133 to 1,594 s each on 16 vCPUs (AMD EPYC, Intel Xeon).", "HSE06 single point, 4 runs (171 atoms): 742 to 1,314 s each on 16 vCPUs (AMD EPYC)."]}